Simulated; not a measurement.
{"formula": "NpAmO5", "space_group": "C2/c", "property": "relaxed structure and formation energy", "method": {"name": "r²SCAN", "program": "dft", "known_error": "On compounds of Pa to Cm in our tests, with or without rVV10, it missed over 50 measured formation enthalpies by 0.07 to 0.08 eV per atom and 147 volumes by 2.2% on average."}, "notes": ["DFT took every step of the relaxation. No distortion of lower symmetry was looked for, except any that an order of spins or orbitals brings, so the crystal may be unstable against one.", "The values with spin–orbit coupling rest on a further run, with no atom moved and the spins started along c. All the others leave it out. With Pa to Cm we haven't tested the coupling's effect on the formation energy against measurement, and it can differ much between functionals and between programs.", "The hull is built from a list of measured and predicted phases of these elements, in the same method. Most of those were relaxed by a learned potential and then loosely by DFT, which in a few left the potential's cell as it was.", "In our tests the cohesive energies of Th to Cm missed by up to 1 eV per atom.", "The density takes Am's mass number as 243.", "A label such as O1 counts that element's sites, in the structure's order.", "Our list of phases has no other structure of this formula, so none was compared.", "Nearly all the compounds of Am from which the hull is built are copies of like elements' compounds, so a missing competing phase is likelier than usual.", "A partly filled 5f shell has several states in r²SCAN, and a calculation can end in one that is up to 0.1 eV per atom above the lowest, with another gap and another ranking of the magnetic orders. In our tests against measurement, r²SCAN bound trivalent americium too weakly, by about 0.8 eV for each Am atom, and tetravalent by 0.4. So it can make americium divalent where it really isn't.", "The moments on neptunium and americium are the spins alone, without the orbital moment, which opposes the spin and is usually as large or larger. The real moments on neptunium and americium, and their order, may be quite different, or they may vanish.", "Its two gaps alone don't show whether spin–orbit coupling has inverted the bands.", "With spin–orbit coupling a gap in r²SCAN is usually too narrow, unless the bands are inverted, so it needn't be nearer the real one than the gap without.", "r²SCAN can choose the wrong magnetic order, or give one to a crystal that really has none."], "caution": "Some of these results are doubtful; see the notes after them.", "structure": {"cell": {"a": 9.133, "b": 6.594, "c": 8.007, "beta": 116.02}, "sites": [["Np", "4a", 0, 0, 0], ["Am", "4e", 0, 0.4656, 0.25], ["O", "4e", 0, 0.1018, 0.25], ["O", "8f", 0.009, 0.3059, 0.9668], ["O", "8f", 0.2416, 0.0186, 0.625]], "relaxed_in": "r²SCAN", "before_relaxation": {"source": "a guess, made by putting other elements into another crystal's structure, with its cell estimated from like compounds, by learned potentials and a fit to DFT's volumes", "space_group": "C2/c", "cell": {"a": 9.416, "b": 6.652, "c": 8.179, "beta": 115.7}, "sites": [["Np", "4a", 0, 0, 0], ["Am", "4e", 0, 0.4543, 0.25], ["O", "4e", 0, 0.1, 0.25], ["O", "8f", 0.006, 0.2964, 0.9671], ["O", "8f", 0.2232, 0.01, 0.6138]]}}, "values": {"formation_energy_eV_per_atom": -2.964, "energy_above_hull_meV_per_atom": 59, "cohesive_energy_eV_per_atom": 5.94, "band_gap_eV": 0.23, "gap_is_direct": false, "least_direct_gap_eV": 0.43, "density_g_per_cm3": 8.59, "volume_Å3_per_atom": 15.48, "magnetic_order": "ferrimagnetic", "kind_of_order_is_decided_in_this_method": false, "net_moment_μB_per_formula_unit": 4.0, "formation_energy_with_spin_orbit_eV_per_atom": -3.059, "band_gap_with_spin_orbit_eV": 0.12, "dimensions_of_bonding": 3, "is_polar": false, "nearest_neighbours_Å": {"Np–O": 1.99, "Am–O": 2.12}, "neighbours": {"Np": "6 O (2 at 1.99, 2 at 2.04 and 2 at 2.11 Å) [NpO₆ octahedron, angles 80 to 100°]", "Am": "7 O at 2.12 to 2.53 Å [distorted AmO₇ pentagonal bipyramid]", "O1": "2 Np at 2.11 Å (143° apart) and 1 Am at 2.40 Å", "O2": "1 Np at 2.04 Å and 2 Am at 2.27 and 2.53 Å", "O3": "1 Np at 1.99 Å and 1 Am at 2.12 Å"}, "shortest_distances_of_other_pairs_Å": {"Np–Am": 3.66}, "lowest_mixture_of_other_formulas": [{"formula": "NpO3", "space_group": "I4/mcm", "share_of_atoms": 0.571, "formation_energy_eV_per_atom": -2.971, "structure_is_by_analogy": true}, {"formula": "AmO2", "space_group": "Fm-3m", "share_of_atoms": 0.429, "formation_energy_eV_per_atom": -3.092}], "energy_above_that_mixture_meV_per_atom": 59}, "notes_on_the_results": {"notes": ["Through its 6 O, Np shares edges with 2 Am, and corners with 2 Np (Np–O–Np 143°) and 4 Am. Through its 7 O, Am shares edges with 2 Np and 2 Am, and corners with 4 Np.", "The formation energy is relative to α-Np, distorted double hcp Am (antiferromagnetic in r²SCAN, unlike the real metal) and O₂ molecules.", "The relaxed crystal is itself among the listed phases, one built by analogy with a form of NdNpO₅.", "Neptunium and americium have no stable isotopes, so this crystal is radioactive.", "The magnetic order is undecided, since the lowest states are too close to rank with confidence.", "In rougher runs, whose k-points may differ, another magnetic order lies only 1.4 meV per Np or Am atom above the one that is given, and has a gap in r²SCAN that is about 0.4 eV wider.", "The band gap is indirect, from Γ to the zone-boundary point k = (0.5, 0.5, 0). Both edges of the gap belong to the majority spin. The least direct gap within one spin lies at Γ. r²SCAN puts the filled 5f levels of neptunium and americium too high and the empty ones too low, so the real gap may be much wider than r²SCAN's, as it was by 1.5 to 2 eV in our tests of three dioxides. Here k is in the reciprocal axes of the conventional cell."]}, "run_times": {"relaxation_and_ground_state": ["r²SCAN single point, 6 runs (14 atoms, spin-polarised): from 22 s (60 k-points, light settings) to 36 s (48 k-points) on 4 vCPUs (AMD EPYC), summing to 2.8 min.", "r²SCAN single point, 19 runs (spin-polarised): from 19 s to 3.5 min (both of those: 28 atoms, 30 k-points, light settings) on 16 vCPUs, summing to 24 min.", "r²SCAN relaxation, 3 runs (spin-polarised): from 84 s (14 atoms, 100 k-points, 5 steps) to 33 min (28 atoms, 60 k-points, 10 steps) on 16 vCPUs (Intel Xeon), summing to 42 min.", "r²SCAN single point with band energies, 2 runs (14 atoms, 196 k-points, spin-polarised): 65 s (bands at 23 k-points) and 80 s (bands at 166 k-points) on 16 vCPUs (Intel Xeon).", "r²SCAN single point with band energies (14 atoms, 60 k-points, bands at 13 k-points, spin-polarised): 42 s on 4 vCPUs (AMD EPYC).", "r²SCAN+SOC single point with band energies, 2 runs (14 atoms, 60 k-points): 1.9 min (bands at 13 k-points) and 5.3 min (with a search for the band edges over many further k-points) on 16 vCPUs (Intel Xeon).", "Together these used 20 vCPU-hours."]}}